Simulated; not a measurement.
{"material": "amorphous Tm₀.₈Y₀.₂O₁.₅ on monolayer WS₂", "family": "amorphous insulators on monolayer channels", "design": {"channel": "WS2", "host": "Tm", "guest": "Y", "share": 0.2, "nitrogen": 0}, "what": "one periodic stack of amorphous Tm₀.₈Y₀.₂O₁.₅ and monolayer WS₂, with two interfaces", "formula": "Tm35W12Y9H8O70S24", "method": "A stack is periodic, with one perfect trigonal prismatic sheet of 12 formula units between the two faces of a film of the insulator. The film was melted and quenched alone by the learned potential PET-MAD, with every mass set to 25 u, and four hydrogens on each face, which extra anions balance (two H₂O in an oxide). Restraints kept it within 21 Å, the anions apart, and each hydrogen on an anion near its face. That potential, with D3's dispersion, laid the sheet on the film and set the stack's height. Then r²SCAN+rVV10 relaxed its atoms for up to about eight steps at Γ, and r²SCAN at one other k-point lined up the sheet and the film's middle by the potentials at their atoms. The insulator's edges are medians over 6 cells of the glass alone, which PET-MAD quenched and r²SCAN relaxed. They are from PBE0 with 1/ε∞ of exact exchange, in one snapshot of PET-MAD's zero-point and 300 K vibrations. The sheet is cut from the 2H crystal, as r²SCAN+rVV10 relaxes that. Its edges are the free sheet's in HSE06, each moved as spin–orbit coupling moves r²SCAN's. The code is our DFT code, but for the crystal, the spin–orbit shifts and the glass's ε∞, which are VASP's.", "check_against_measurements": {"summary": "This method failed its check, against 20 barriers for holes by photoemission on MoS₂ and WS₂ of one or more layers. A change of insulator was 1.31 eV off (root mean square), where 0.5 was allowed and predicting no change gives 1.28. The values were 1.0 eV off, and the worst, one each of TiO₂ and ZnO, 2.5 eV. Three changes of channel on silica were 0.95 eV off, against 0.57. Six conduction edges by internal photoemission were from 0.4 eV too low to 1.4 eV too high. These figures are from before hydrogen was tethered to the anions in the melt. The channel's gap, which the barrier for electrons subtracts, is unchecked, as are the density, the permittivity and the bonds.", "properties": {}}, "known_limit": "Where our DFT code holds a lanthanide's 4f shell in the core, it uses pslibrary's PAW files with an added f projector. That projector was set by agreement with VASP, so a repeat in VASP isn't wholly independent.", "caveats": ["The barriers rest on the dipoles of the film's faces, which the potential and the assumed amount of hydrogen set, and the standard errors leave that out. The potential feels no long-range field, and nothing keeps a film unpolarised. So a stack's barriers are for the film's middle, between faces whose own can differ by 2 eV. An insulator that is grown on a sheet may meet it quite differently, and its screening of the sheet's gap isn't included.", "A stack has a gap if r²SCAN gives it over 0.3 eV at its one k-point. The others are averaged in, and the mean is unsound if they are the majority.", "The learned potential treated Tm as Lu. DFT has Tm with its 4f shell in the core, so the edges leave out any 4f levels.", "By our own rule, a cell is partly crystallised if its cations' strongest Bragg peak is over half a perfect crystal's. Glassy ones have 0.15 to 0.4 of it, and some lie between.", "The hybrid's gaps of these glasses can miss those of real films by about 2 eV either way. Silica's is 9.9 eV against a measured 8.9 (Afanas'ev and Stesmans, 2000).", "The quick quench leaves defects in some films, such as molecules of water, or silicon with under four anions."], "this_stack": {"electron_barrier_ev": 2.454, "hole_barrier_ev": 1.154, "r2scan_gap_at_one_k_point_ev": 2.006}, "mean_of_all_stacks": {"electron_barrier_ev": 3.063, "hole_barrier_ev": 0.546, "percent_with_a_gap": 100.0}, "partly_crystallised": false, "strongest_bragg_peak_of_the_cations": 0.387, "closest_pair_across_without_hydrogen": {"atoms": "S–O", "angstrom": 2.86}, "hydrogens_on_no_anion": 0, "oxygens_with_two_or_more_hydrogens": 0, "quench_ps": 14.4, "structure_from_learned_potential": {"lattice_angstrom": [[10.97, 0.0, 0.0], [-5.485, 9.5, 0.0], [0.0, 0.0, 24.244]], "sites_fractional": [["W", 0.1828, 0.719, 0.0584], ["S", 0.85, 0.3845, 0.9939], ["S", 0.8506, 0.3871, 0.1228], ["W", 0.3502, 0.0521, 0.0576], ["S", 0.0175, 0.7185, 0.993], ["S", 0.0157, 0.7188, 0.1222], ["W", 0.1842, 0.2189, 0.0572], ["S", 0.8503, 0.8856, 0.9928], ["S", 0.8509, 0.884, 0.1218], ["W", 0.3515, 0.5528, 0.0573], ["S", 0.0159, 0.2182, 0.9937], ["S", 0.0162, 0.2175, 0.1211], ["W", 0.5153, 0.8846, 0.0577], ["S", 0.1832, 0.5527, 0.9945], ["S", 0.1847, 0.5519, 0.1226], ["W", 0.5175, 0.3862, 0.0572], ["S", 0.1836, 0.0517, 0.9929], ["S", 0.1837, 0.0524, 0.1211], ["W", 0.6837, 0.7186, 0.0572], ["S", 0.3502, 0.3857, 0.9923], ["S", 0.3507, 0.3864, 0.1209], ["W", 0.8499, 0.0505, 0.0579], ["S", 0.5176, 0.7198, 0.9925], ["S", 0.5177, 0.7201, 0.1212], ["W", 0.6835, 0.2208, 0.0588], ["S", 0.3492, 0.8848, 0.9935], ["S", 0.3495, 0.8858, 0.1224], ["W", 0.8501, 0.5521, 0.0574], ["S", 0.5174, 0.2183, 0.9934], ["S", 0.5154, 0.2195, 0.1226], ["W", 0.0168, 0.8847, 0.0573], ["S", 0.6844, 0.5523, 0.9925], ["S", 0.6831, 0.5527, 0.1218], ["W", 0.0159, 0.3854, 0.0584], ["S", 0.684, 0.0549, 0.9958], ["S", 0.6823, 0.0505, 0.1218], ["Tm", 0.0318, 0.8507, 0.8026], ["Tm", 0.506, 0.7232, 0.6284], ["O", 0.277, 0.0111, 0.3417], ["O", 0.5822, 0.3626, 0.532], ["O", 0.3088, 0.3604, 0.329], ["O", 0.2627, 0.2913, 0.5465], ["O", 0.0354, 0.0037, 0.7338], ["O", 0.5815, 0.0995, 0.7718], ["O", 0.7946, 0.9334, 0.2535], ["Tm", 0.8361, 0.8024, 0.5763], ["O", 0.0149, 0.419, 0.5577], ["O", 0.3556, 0.117, 0.6784], ["O", 0.9272, 0.0298, 0.4095], ["Tm", 0.3545, 0.4793, 0.8342], ["O", 0.0564, 0.0599, 0.3097], ["Tm", 0.2714, 0.4335, 0.2549], ["O", 0.9041, 0.4781, 0.6455], ["O", 0.2792, 0.5868, 0.6123], ["O", 0.6041, 0.7206, 0.3657], ["Y", 0.9546, 0.151, 0.2411], ["Tm", 0.4135, 0.1511, 0.7638], ["O", 0.7069, 0.6474, 0.2763], ["Tm", 0.229, 0.0792, 0.2567], ["O", 0.9547, 0.5032, 0.4322], ["O", 0.3425, 0.643, 0.3], ["O", 0.6104, 0.3849, 0.7543], ["O", 0.001, 0.6406, 0.8438], ["O", 0.6003, 0.4266, 0.6457], ["O", 0.752, 0.9068, 0.6325], ["O", 0.7358, 0.207, 0.5147], ["Tm", 0.1029, 0.6223, 0.6], ["O", 0.9081, 0.8734, 0.8581], ["O", 0.0047, 0.25, 0.663], ["O", 0.1548, 0.4187, 0.8764], ["Tm", 0.4159, 0.795, 0.4876], ["O", 0.18, 0.7043, 0.5162], ["O", 0.294, 0.3345, 0.6635], ["Y", 0.8434, 0.2864, 0.6963], ["Y", 0.7079, 0.5685, 0.3561], ["O", 0.2087, 0.4617, 0.7679], ["O", 0.5543, 0.9646, 0.3128], ["O", 0.1833, 0.2289, 0.221], ["Y", 0.5313, 0.1671, 0.4869], ["O", 0.4802, 0.5915, 0.229], ["O", 0.5172, 0.8958, 0.5703], ["Y", 0.4457, 0.8569, 0.7754], ["Tm", 0.9416, 0.6673, 0.4689], ["O", 0.0864, 0.8877, 0.2288], ["Y", 0.744, 0.8425, 0.4339], ["Y", 0.1284, 0.4917, 0.4747], ["O", 0.7771, 0.2038, 0.2371], ["O", 0.743, 0.6505, 0.4588], ["O", 0.5489, 0.1756, 0.3951], ["O", 0.0311, 0.2613, 0.4675], ["Tm", 0.4151, 0.9421, 0.3771], ["Tm", 0.5876, 0.787, 0.2837], ["O", 0.5073, 0.4429, 0.4099], ["Tm", 0.7939, 0.5577, 0.6924], ["O", 0.4438, 0.6949, 0.826], ["Tm", 0.1647, 0.3673, 0.6036], ["Tm", 0.9058, 0.8278, 0.2736], ["Tm", 0.0833, 0.1124, 0.4984], ["O", 0.3312, 0.734, 0.4041], ["O", 0.8041, 0.3341, 0.858], ["O", 0.7761, 0.4245, 0.3257], ["Y", 0.6817, 0.7787, 0.8493], ["Tm", 0.3985, 0.2464, 0.369], ["O", 0.1562, 0.4528, 0.3883], ["Tm", 0.7927, 0.8538, 0.7139], ["O", 0.8555, 0.2296, 0.3639], ["O", 0.8986, 0.6254, 0.5532], ["Tm", 0.0867, 0.24, 0.3693], ["Tm", 0.2127, 0.914, 0.5339], ["Tm", 0.0337, 0.4553, 0.8099], ["O", 0.6118, 0.6727, 0.5608], ["Tm", 0.4765, 0.4459, 0.714], ["Tm", 0.4139, 0.2767, 0.6021], ["O", 0.6477, 0.9583, 0.8806], ["O", 0.5938, 0.66, 0.6968], ["O", 0.2716, 0.934, 0.785], ["O", 0.4552, 0.8412, 0.6888], ["O", 0.8878, 0.4695, 0.7535], ["O", 0.6164, 0.9455, 0.4479], ["O", 0.6882, 0.179, 0.6284], ["O", 0.0607, 0.8941, 0.4715], ["Tm", 0.122, 0.9569, 0.6598], ["Tm", 0.3827, 0.5633, 0.3845], ["O", 0.3979, 0.0942, 0.5639], ["Tm", 0.0867, 0.9593, 0.3849], ["O", 0.701, 0.9199, 0.7777], ["O", 0.8283, 0.696, 0.7661], ["O", 0.9192, 0.7591, 0.3614], ["Tm", 0.9735, 0.4486, 0.3478], ["Tm", 0.7349, 0.045, 0.5747], ["O", 0.5864, 0.5445, 0.8484], ["O", 0.3617, 0.9587, 0.4669], ["Tm", 0.7467, 0.1161, 0.819], ["O", 0.9352, 0.2408, 0.7748], ["O", 0.8478, 0.9805, 0.519], ["Tm", 0.7845, 0.3893, 0.5709], ["O", 0.0573, 0.3493, 0.2869], ["O", 0.4764, 0.2274, 0.2806], ["O", 0.9071, 0.7708, 0.657], ["O", 0.0781, 0.9893, 0.5781], ["O", 0.381, 0.5798, 0.4758], ["Tm", 0.6686, 0.1962, 0.3136], ["Y", 0.4509, 0.9989, 0.6378], ["Tm", 0.749, 0.5038, 0.8184], ["Tm", 0.8175, 0.1492, 0.4447], ["O", 0.3277, 0.2948, 0.7799], ["Tm", 0.1259, 0.2485, 0.735], ["Tm", 0.5369, 0.5166, 0.4972], ["O", 0.2157, 0.1707, 0.4211], ["O", 0.2125, 0.8448, 0.621], ["H", 0.2972, 0.6808, 0.3228], ["H", 0.5267, 0.3124, 0.2587], ["H", 0.7091, 0.1462, 0.2096], ["H", 0.5658, 0.5844, 0.2327], ["H", 0.811, 0.3405, 0.8978], ["H", 0.6192, 0.9671, 0.9172], ["H", 0.1357, 0.4082, 0.9152], ["H", 0.0209, 0.6627, 0.8825]]}, "structure_after_r2scan": {"lattice_angstrom": [[10.97, 0.0, 0.0], [-5.485, 9.5, 0.0], [0.0, 0.0, 24.244]], "sites_fractional": [["W", 0.1514, 0.749, 0.0548], ["S", 0.8191, 0.4154, 0.9906], ["S", 0.819, 0.4169, 0.12], ["W", 0.3183, 0.0822, 0.0539], ["S", 0.9859, 0.7485, 0.989], ["S", 0.9847, 0.749, 0.1193], ["W", 0.1532, 0.2482, 0.0537], ["S", 0.8195, 0.9156, 0.9894], ["S", 0.8197, 0.9149, 0.119], ["W", 0.319, 0.583, 0.0542], ["S", 0.9841, 0.2484, 0.9904], ["S", 0.9866, 0.2472, 0.119], ["W", 0.4845, 0.9155, 0.0536], ["S", 0.1509, 0.5824, 0.9902], ["S", 0.153, 0.583, 0.1198], ["W", 0.4863, 0.4167, 0.0547], ["S", 0.1522, 0.0817, 0.9884], ["S", 0.1515, 0.0807, 0.118], ["W", 0.6525, 0.7495, 0.0543], ["S", 0.3212, 0.4167, 0.9894], ["S", 0.3181, 0.4159, 0.1186], ["W", 0.8178, 0.0807, 0.0544], ["S", 0.4851, 0.7483, 0.9893], ["S", 0.4856, 0.7504, 0.1188], ["W", 0.6519, 0.2498, 0.0553], ["S", 0.3172, 0.9149, 0.9892], ["S", 0.3187, 0.9161, 0.1191], ["W", 0.8194, 0.583, 0.0543], ["S", 0.4865, 0.2501, 0.9898], ["S", 0.4839, 0.2488, 0.1197], ["W", 0.9857, 0.9149, 0.0536], ["S", 0.6528, 0.5831, 0.9896], ["S", 0.6535, 0.5835, 0.1191], ["W", 0.9855, 0.416, 0.0554], ["S", 0.6525, 0.0851, 0.9903], ["S", 0.6499, 0.0802, 0.1186], ["Tm", 0.0328, 0.8372, 0.8046], ["Tm", 0.5165, 0.7129, 0.6275], ["O", 0.2919, 0.0096, 0.3421], ["O", 0.5887, 0.3505, 0.5332], ["O", 0.3232, 0.3514, 0.3279], ["O", 0.27, 0.2839, 0.5474], ["O", 0.039, 0.9918, 0.737], ["O", 0.5748, 0.0767, 0.7818], ["O", 0.8115, 0.9322, 0.2527], ["Tm", 0.8514, 0.7963, 0.5769], ["O", 0.0218, 0.407, 0.5597], ["O", 0.3667, 0.1062, 0.6806], ["O", 0.9355, 0.0185, 0.4096], ["Tm", 0.3556, 0.4677, 0.8366], ["O", 0.0693, 0.0549, 0.31], ["Tm", 0.2892, 0.4357, 0.2555], ["O", 0.9096, 0.4693, 0.6474], ["O", 0.2879, 0.5749, 0.6137], ["O", 0.6214, 0.7189, 0.3682], ["Y", 0.9693, 0.152, 0.2432], ["Tm", 0.4146, 0.1369, 0.767], ["O", 0.7196, 0.6483, 0.2777], ["Tm", 0.2465, 0.0852, 0.2587], ["O", 0.9653, 0.4872, 0.4337], ["O", 0.3617, 0.6398, 0.3023], ["O", 0.6106, 0.3654, 0.7554], ["O", 0.0008, 0.6269, 0.8456], ["O", 0.6032, 0.4148, 0.6467], ["O", 0.7601, 0.8967, 0.6325], ["O", 0.7461, 0.2009, 0.5152], ["Tm", 0.1099, 0.6115, 0.6018], ["O", 0.916, 0.8633, 0.863], ["O", 0.0078, 0.2392, 0.666], ["O", 0.1551, 0.4096, 0.8789], ["Tm", 0.4234, 0.7851, 0.4886], ["O", 0.1876, 0.6928, 0.5169], ["O", 0.2934, 0.314, 0.6663], ["Y", 0.8483, 0.278, 0.6978], ["Y", 0.7249, 0.5678, 0.357], ["O", 0.2129, 0.4523, 0.7704], ["O", 0.5737, 0.9648, 0.3128], ["O", 0.1946, 0.23, 0.2194], ["Y", 0.5405, 0.156, 0.4882], ["O", 0.4958, 0.6015, 0.2232], ["O", 0.5255, 0.8859, 0.5711], ["Y", 0.4449, 0.8389, 0.7747], ["Tm", 0.9556, 0.6558, 0.4697], ["O", 0.1063, 0.8975, 0.2252], ["Y", 0.7544, 0.8377, 0.4393], ["Y", 0.1389, 0.4771, 0.4768], ["O", 0.7895, 0.1982, 0.2339], ["O", 0.7578, 0.6426, 0.4581], ["O", 0.5697, 0.1706, 0.3959], ["O", 0.0357, 0.2486, 0.4661], ["Tm", 0.4308, 0.9376, 0.377], ["Tm", 0.605, 0.7858, 0.2854], ["O", 0.5212, 0.4392, 0.4107], ["Tm", 0.7964, 0.5493, 0.6935], ["O", 0.4523, 0.6872, 0.83], ["Tm", 0.1694, 0.3544, 0.606], ["Tm", 0.9238, 0.8264, 0.2726], ["Tm", 0.0924, 0.1041, 0.4994], ["O", 0.3482, 0.7288, 0.4036], ["O", 0.809, 0.3199, 0.8593], ["O", 0.7938, 0.4231, 0.3262], ["Y", 0.6916, 0.7613, 0.8458], ["Tm", 0.4134, 0.2414, 0.3708], ["O", 0.1715, 0.4456, 0.3897], ["Tm", 0.7995, 0.8467, 0.7136], ["O", 0.8765, 0.2278, 0.3595], ["O", 0.9101, 0.6173, 0.5546], ["Tm", 0.0978, 0.2319, 0.3707], ["Tm", 0.2216, 0.9036, 0.5355], ["Tm", 0.035, 0.4439, 0.8114], ["O", 0.6273, 0.6716, 0.5586], ["Tm", 0.4785, 0.4318, 0.7156], ["Tm", 0.4178, 0.2619, 0.603], ["O", 0.6744, 0.9424, 0.8898], ["O", 0.6037, 0.6477, 0.6971], ["O", 0.2684, 0.9143, 0.7831], ["O", 0.4686, 0.8318, 0.689], ["O", 0.8905, 0.4613, 0.7551], ["O", 0.6275, 0.9429, 0.4511], ["O", 0.6971, 0.1695, 0.6296], ["O", 0.0671, 0.8852, 0.4735], ["Tm", 0.1327, 0.9461, 0.663], ["Tm", 0.399, 0.5556, 0.3859], ["O", 0.4092, 0.0827, 0.5651], ["Tm", 0.099, 0.9506, 0.3865], ["O", 0.7055, 0.9082, 0.7785], ["O", 0.8246, 0.685, 0.7707], ["O", 0.9439, 0.7477, 0.3588], ["Tm", 0.9957, 0.4525, 0.3471], ["Tm", 0.7449, 0.0364, 0.574], ["O", 0.586, 0.5265, 0.8486], ["O", 0.3683, 0.9498, 0.4664], ["Tm", 0.7498, 0.0966, 0.8237], ["O", 0.9359, 0.2291, 0.7771], ["O", 0.8625, 0.9709, 0.5214], ["Tm", 0.792, 0.3789, 0.5721], ["O", 0.0773, 0.3569, 0.285], ["O", 0.4957, 0.2286, 0.2816], ["O", 0.9162, 0.7628, 0.6597], ["O", 0.0929, 0.9838, 0.581], ["O", 0.3926, 0.5721, 0.4767], ["Tm", 0.6863, 0.1973, 0.3125], ["Y", 0.4612, 0.9889, 0.6389], ["Tm", 0.7489, 0.4836, 0.8195], ["Tm", 0.8236, 0.1494, 0.4411], ["O", 0.3286, 0.2818, 0.7831], ["Tm", 0.1268, 0.2334, 0.7379], ["Tm", 0.55, 0.508, 0.4979], ["O", 0.2276, 0.1644, 0.4221], ["O", 0.2227, 0.8345, 0.6228], ["H", 0.3228, 0.6782, 0.3287], ["H", 0.5452, 0.316, 0.2613], ["H", 0.7165, 0.1233, 0.2123], ["H", 0.5779, 0.5892, 0.2269], ["H", 0.8123, 0.3269, 0.8991], ["H", 0.5828, 0.9063, 0.9063], ["H", 0.1209, 0.3733, 0.9152], ["H", 0.0222, 0.65, 0.8842]]}, "definitions": "The barrier for holes is the channel's valence edge less the insulator's, and that for electrons is the insulator's conduction edge less the channel's. By our own rule, the glass's valence edge passes over one filled level for every 20 anions, which in oxides usually puts it 0.2 to 0.7 eV under the highest, and with nitrogen can put it further. Its conduction edge passes over up to as many empty levels that are spread over fewer than ten atoms.", "run_times": ["r²SCAN and HSE06 on the channel in our DFT code, 2 runs (3 to 12 atoms): 22 to 28 s each on 16 vCPUs (AMD EPYC, Intel Xeon).", "melt, quench and vibrations of the glass with PET-MAD, 6 runs (100 atoms): 1,908 to 2,593 s each on 4 vCPUs (AMD EPYC).", "r²SCAN relaxation of the glass in our DFT code, 6 runs (100 atoms): 196 to 420 s each on 16 vCPUs (AMD EPYC).", "levels of the glass in our DFT code, once with HSE06 and twice with dielectric-dependent PBE0, 6 runs (100 atoms): 284 to 430 s each on 16 vCPUs (AMD EPYC, Intel Xeon).", "melt and quench of the film with PET-MAD, 16 runs (122 atoms): 1,305 to 2,441 s each on 4 vCPUs (AMD EPYC).", "relaxation of the sheet on the film with PET-MAD and D3, 16 runs (158 atoms): 362 to 677 s each on 4 vCPUs (AMD EPYC, Intel Xeon).", "r²SCAN+rVV10 relaxation of the stack in our DFT code, 16 runs (158 atoms): 66 to 183 s each on 16 vCPUs (AMD EPYC, Intel Xeon)."]}